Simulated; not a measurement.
{"series": "Capture at the (+3/+2) level of As on an anion's site, in several hosts", "what_changes": "the host", "about": "These values are gathered from the members' own records, and the series may have further members that aren't given here. A pair of members is compared in the methods that have both. The methods disagree on it if two put it in opposite orders, each by more than any stated margin, and it's otherwise too close to tell if one is within that margin. Signs are counted likewise. A percentage is null where the mean size is within the margin. Agreement between methods doesn't show that they're right.", "quantities": [{"quantity": "the level above the valence band, in eV", "methods_and_checks": ["DFT, in supercells of 120 to 224 sites, with the screened hybrid HSE06, r²SCAN with 1/ε∞ of exact exchange (DD-r²SCAN), the middle-range hybrid HISS and plain r²SCAN. Each has its own band edges and its own curves, along the line between the two charges' minima. A small v is a vacancy. HSE06's levels passed their lab check, missing 55 measured ones, mostly in Si, Ge and GaN, by 0.13 eV on average (10% of the gap), while HISS's and r²SCAN's failed it. HSE06's differences within a host missed by 0.14 eV, nearly their own mean size, its only three in oxides were about 0.4 eV too shallow, and no gate oxide or silicon nitride was checked."], "members": [{"member": "As_O in wurtzite ZnO", "note": "+2 is never the stable charge. Its own record has further notes. In As_O(+3), As has left its site. The search for starts, in HSE06 or r²SCAN, met a state well under its own lowest As_O(+3), at this charge or another, in which the host had rearranged further or another defect had formed. That state wasn't taken as a start.", "HSE06": 1.29, "DD-r²SCAN": 1.63, "HISS": 1.82, "r²SCAN": 0.21}, {"member": "As_N in wurtzite AlN", "note": "Its own record has further notes. It's outside the gap in r²SCAN.", "HSE06": 0.38, "DD-r²SCAN": 0.76, "HISS": 0.84, "r²SCAN": -0.37}, {"member": "As_O in α-quartz SiO₂", "note": "Its own record has further notes. In As_O(+3), As has left its site. In As_O(+2), As has left its site. ", "HSE06": 1.26, "DD-r²SCAN": 2.66, "HISS": 1.83, "r²SCAN": 0.33}], "agreement": {"margin": 0.03, "all methods": {"on_each_member's_sign": {"agree": 2, "disagree": 1}, "on_each_pair's_order": {"agree": 2, "disagree": 0, "too_close_to_tell": 1}}, "DD-r²SCAN against HSE06": {"on_each_member's_sign": {"agree": 3, "disagree": 0}, "on_each_pair's_order": {"agree": 2, "disagree": 0, "too_close_to_tell": 1}, "mean_difference": 0.707, "mean_absolute_difference_as_percent_of_the_mean_size": 72.4, "mean_absolute_difference_in_changes_between_members_as_percent_of_their_mean_size": 116.5}, "HISS against HSE06": {"on_each_member's_sign": {"agree": 3, "disagree": 0}, "on_each_pair's_order": {"agree": 2, "disagree": 0, "too_close_to_tell": 1}, "mean_difference": 0.52, "mean_absolute_difference_as_percent_of_the_mean_size": 53.2, "mean_absolute_difference_in_changes_between_members_as_percent_of_their_mean_size": 12.1}, "r²SCAN against HSE06": {"on_each_member's_sign": {"agree": 2, "disagree": 1}, "on_each_pair's_order": {"agree": 2, "disagree": 0, "too_close_to_tell": 1}, "mean_difference": -0.92, "mean_absolute_difference_as_percent_of_the_mean_size": 94.2, "mean_absolute_difference_in_changes_between_members_as_percent_of_their_mean_size": 36.3}}}, {"quantity": "the mean of the two charges' relaxation energies, in eV", "methods_and_checks": ["DFT, in supercells of 120 to 224 sites, with the screened hybrid HSE06, r²SCAN with 1/ε∞ of exact exchange (DD-r²SCAN), the middle-range hybrid HISS and plain r²SCAN. Each has its own band edges and its own curves, along the line between the two charges' minima. A small v is a vacancy. These missed their lab check: 20 in HSE06, mostly in GaN, were too large by 0.17 eV on average (53% of their mean), as an offset and not a factor, though changes within a host were good to 28%."], "members": [{"member": "As_O in wurtzite ZnO", "note": "+2 is never the stable charge. Its own record has further notes. In As_O(+3), As has left its site. HSE06's, DD-r²SCAN's, HISS's and r²SCAN's rest on an extended curve.", "HSE06": 1.85, "DD-r²SCAN": 1.95, "HISS": 2.09, "r²SCAN": 1.49}, {"member": "As_N in wurtzite AlN", "note": "Its own record has further notes.", "HSE06": 1.86, "DD-r²SCAN": 1.95, "HISS": 2.13, "r²SCAN": 1.63}, {"member": "As_O in α-quartz SiO₂", "note": "Its own record has further notes. In As_O(+3), As has left its site. In As_O(+2), As has left its site. ", "HSE06": 1.88, "DD-r²SCAN": 2.1, "HISS": 2.04, "r²SCAN": 1.74}], "agreement": {"margin": 0.03, "all methods": {"on_each_member's_sign": {"agree": 3, "disagree": 0}, "on_each_pair's_order": {"agree": 0, "disagree": 2, "too_close_to_tell": 1}}, "DD-r²SCAN against HSE06": {"on_each_member's_sign": {"agree": 3, "disagree": 0}, "on_each_pair's_order": {"agree": 0, "disagree": 0, "too_close_to_tell": 3}, "mean_difference": 0.137, "mean_absolute_difference_as_percent_of_the_mean_size": 7.3, "mean_absolute_difference_in_changes_between_members_as_percent_of_their_mean_size": null}, "HISS against HSE06": {"on_each_member's_sign": {"agree": 3, "disagree": 0}, "on_each_pair's_order": {"agree": 0, "disagree": 0, "too_close_to_tell": 3}, "mean_difference": 0.223, "mean_absolute_difference_as_percent_of_the_mean_size": 12.0, "mean_absolute_difference_in_changes_between_members_as_percent_of_their_mean_size": null}, "r²SCAN against HSE06": {"on_each_member's_sign": {"agree": 3, "disagree": 0}, "on_each_pair's_order": {"agree": 0, "disagree": 0, "too_close_to_tell": 3}, "mean_difference": -0.243, "mean_absolute_difference_as_percent_of_the_mean_size": 13.1, "mean_absolute_difference_in_changes_between_members_as_percent_of_their_mean_size": null}}}, {"quantity": "the classical barrier to capturing a hole, in eV, where the level is in the gap and the curves give one under 2.5", "methods_and_checks": ["DFT, in supercells of 120 to 224 sites, with the screened hybrid HSE06, r²SCAN with 1/ε∞ of exact exchange (DD-r²SCAN), the middle-range hybrid HISS and plain r²SCAN. Each has its own band edges and its own curves, along the line between the two charges' minima. A small v is a vacancy. These missed their lab check: half of 16 in HSE06 were 0.12 to 2.3 eV where the measured activation energy is under 0.09, so a high one doesn't show that the real capture is slow."], "members": [{"member": "As_O in wurtzite ZnO", "note": "+2 is never the stable charge. Its own record has further notes. In As_O(+3), As has left its site.", "HISS": 0.07}, {"member": "As_N in wurtzite AlN", "note": "Its own record has further notes."}, {"member": "As_O in α-quartz SiO₂", "note": "Its own record has further notes. In As_O(+3), As has left its site. In As_O(+2), As has left its site. ", "HSE06": 0.04, "HISS": 0.0}]}]}